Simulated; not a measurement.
{"formula": "CuMgSi4O10", "space_group": "P4/ncc", "property": "magnetic ground state among collinear orders", "method": {"name": "r²SCAN", "program": "dft", "known_error": "On insulators without a U in our tests, it told rightly whether a magnet has a net moment or is an antiferromagnet in 124 of 135, missed measured ordered moments by 0.4 μB on average, and gave an order to 9 of 22 that really have none. Its competing phases and elements may have used any of our builds. Put on one zero, their energies agreed within 0.13 meV per atom in nine of ten, but about one magnetic run in fifty ended in another state."}, "notes": ["The moments are spins alone, and a site's is that within a sphere whose radius is about 0.4 of its atom's shortest bond.", "A label such as O3 counts that element's sites, in the structure's order."], "caution": "Some of these results are doubtful; see the notes after them.", "structure": {"origin_choice": 2, "cell": {"a": 7.162, "c": 14.687}, "sites": [["Cu", "4c", 0.25, 0.25, 0.0714], ["Mg", "4b", 0.75, 0.25, 0], ["Si", "16g", 0.0086, 0.5815, 0.1434], ["O", "8f", 0.5515, 0.4485, 0.25], ["O", "16g", 0.0042, 0.6959, 0.6223], ["O", "16g", 0.0096, 0.6666, 0.4253]], "relaxed_in": "r²SCAN", "starting_structure": "a calculated one from the Alexandria database"}, "values": {"magnetic_order": "ferromagnetic", "kind_of_order_is_decided_in_this_method": false, "net_moment_μB_per_formula_unit": 1.0, "magnetisation_T": 0.062, "site_moments_μB": {"Cu": 0.71, "O3": 0.06}, "list_of_orders": [{"order": "spins opposed in all of the Cu–Cu pairs at 5.48 Å, none at 7.16 Å and all at 7.29 Å", "energy_meV_per_magnetic_atom": -0.1}, {"order": "spins opposed in all of the Cu–Cu pairs at 5.48 Å, none at 7.16 Å and none at 7.29 Å", "energy_meV_per_magnetic_atom": -0.1}, {"order": "spins opposed in half of the Cu–Cu pairs at 5.48 Å, none at 7.16 Å and half at 7.29 Å", "energy_meV_per_magnetic_atom": 0.0}, {"order": "spins opposed in half of the Cu–Cu pairs at 5.48 Å, half at 7.16 Å and half at 7.29 Å", "energy_meV_per_magnetic_atom": 0.0}, {"order": "parallel spins", "energy_meV_per_magnetic_atom": 0}]}, "ground_state": {"method": "r²SCAN", "program": "dft", "energy_above_hull_meV_per_atom": 61}, "notes_on_the_results": {"notes": ["By their coarse meshes of k-points, the list's energies can be several meV off.", "The lowest orders that were compared lie within 1 meV per magnetic atom of each other, so in this method the crystal would order only below about 10 K, if at all, unless other pairs of spins couple more strongly.", "The magnetic order is undecided, since the lowest states are too close to rank with confidence. One of them has opposed spins and no net moment, and the values are for another.", "No state is clearly lower than this one, of those found from 13 collinear starts. The list's distances and energies, per Cu, are from rougher runs with fewer k-points, on the structure relaxed from parallel spins. With the full k-points, and relaxed only where that promised a gain, the best other state lies 0.1 meV per Cu lower. That is so slight that parallel spins are shown by convention. The gap depends on the order: in r²SCAN and on the same k-points, another state, with opposed spins and no net moment, has a gap that is 0.07 eV wider. The list leaves out further states, from 0.0 up.", "Without a U, the gap in r²SCAN of a compound with moments on an open d shell can be several times too narrow."]}}